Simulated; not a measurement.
{"step": "Al(CH3)2* → Al(CH3)* + CH3*", "face": "Pt(111)", "about": "Part of a network of reactions for the thermal atomic layer deposition of Pt on itself. The slab was cut from the crystal at rev-vdW-DF2's lattice (a = 3.954 Å), and is 6.8 Å thick, with its lowest 50% of atoms held. In rev-vdW-DF2's tests of this slab with Cl, CO and an adatom, a finer k-mesh than the energies' moved an energy of adsorption by up to 0.02 eV (1.5%), a wider cell (where the site was the same) by 0.03 eV (1.7%), and more held layers by 0.04 eV (2.7%), where the percentages are of those energies' mean size.", "method": "Plane-wave PAW DFT in our DFT code. rev-vdW-DF2 made the structures and vibrations, from starts that learned potentials proposed, and r²SCAN+rVV10, optB88-vdW and RPBE are single points on those structures. optB88-vdW is close kin to rev-vdW-DF2, so their agreement shows little, and RPBE has no dispersion, so it binds large fragments too weakly. A star marks what is adsorbed. Each fragment is alone in its cell on a clean face, where a film that grows is crowded and rough. Energies are electronic, with no zero-point energy unless they say so. The slab is Pt76, with its lowest 38 atoms held, in a cell of 1.29 nm² by 25 Å, with a dipole correction. Its k-mesh is 2×2 shifted for structures and 3×3 shifted for energies, which are extrapolated from a Gaussian smearing of 0.2 eV. Each energy had a search for lower electronic states. rev-vdW-DF2's also tested for a magnet, and the other methods have spin only where it found one. Wavenumbers are with the slab held still, so by the reduced mass the stretch of a bond to one of its atoms is too low, by up to about half where that atom is much the lighter. Reactants and products are each at their lowest found, and apart, from runs that aren't among those timed here. Atoms count as bonded within 1.22 times the sum of their covalent radii plus 0.1 Å, and hollows of different stacking aren't told apart.", "search": "The learned potential PET-MAD began 18 scans and 40 guesses with the bonds half made, and refined the lowest, which it also tried at 24 other places. Another learned potential climbed from 32 copies of the lowest tops. DFT tried 1 of the lowest paths, and a lower one may exist. Moves between sites and conformers are taken to be faster than the step. One calculator jumped between all these structures, which is the likely cause of any warning on its trajectory's energy.", "known_errors": ["Against 15 barriers of small molecules on Ru, Rh, Ir and NiAl, derived from measurements (three are those of functionals that match molecular beams, one of them RPBE), the mean absolute error was 0.41 eV (46% of the mean size) in rev-vdW-DF2, 0.50 (55%) in r²SCAN+rVV10, 0.35 (39%) in optB88-vdW and 0.16 (18%) in RPBE. On average rev-vdW-DF2 put the 7 from the gas 0.56 eV (77%) too low, the 5 splittings on the surface 0.29 eV (31%) too low and the 3 recombinations 0.28 eV (22%) too high. In rev-vdW-DF2, 29 differences between them of over 0.2 eV (0.87 on average) were 58% off, and 86% had the right sign. So rev-vdW-DF2 missed our pass mark (0.2 eV and 25%, with differences under 50% off and 85% right in sign). RPBE met it. Trends between faces are barely tested. No measured case had a halogen, a precursor or a large ligand, or was on Mo or a silicide.", "In all 26 whole reactions that were checked against tabulated enthalpies (of metal halides, carbonyls and RuO₄), all four methods put the way from the gaseous precursor to the film too far uphill, by a mean 1.6 to 1.9 eV a molecule (47% to 57% of the mean size). Their spread doesn't show this error, and how it's shared among the steps is unknown.", "A random 162 steps were searched again on PET-MAD alone, about three times as hard and from another seed. In rev-vdW-DF2 its top was over 0.1 eV lower (about 14% of a typical barrier) in 24, and that much higher in 11. Only 10 of the lower ones were converged saddles that lead to the products, and those were at most 0.5 eV lower.", "As a test of the program alone, VASP made r²SCAN+rVV10 single points on the same structures for 1099 steps of smaller fragments without spin. Its barriers differed from our DFT code's by a mean 0.004 eV (0.6% of their mean size), and by at most 0.03."], "outcome": "On the lowest proposed path DFT found no saddle, and its start relaxed straight to the products. The top is no stationary point: DFT relaxed it with its reacting coordinates held where PET-MAD's path was highest, and with springs on any other bond within the adsorbate that was about to part.", "rates": {"about": "By transition-state theory, at kT/h over the highest in free energy of the top and the two sides, with no tunnelling, diffusion or count of equivalent paths. Where two fragments meet, a constant is per site, and is to be multiplied by both coverages. The adsorbate's atoms vibrate harmonically on a rigid slab, with imaginary modes and those under 50 cm⁻¹ raised to that, which understates the entropy of what is loosely bound.", "°C": [200, 300, 400], "backward": {"rev-vdW-DF2_zero_point_change_to_the_top_eV": 0.0, "rev-vdW-DF2_prefactor_over_the_top_at_300_°C_per_s": "4.9e+11", "log10_rate_constant_per_s": {"rev-vdW-DF2": [7.4, 8.1, 8.7], "r²SCAN+rVV10": [7.4, 8.1, 8.6], "optB88-vdW": [7.3, 8.1, 8.6], "RPBE": [7.0, 7.8, 8.4], "range": [0.4, 0.3, 0.3], "range_without_RPBE": [0.1, 0.0, 0.1]}}}, "in_rev-vdW-DF2": {"apart": {"Al(CH3)*": "Al to 3 Pt", "CH3*": "C to 1 Pt"}, "along_the_path": {"top": {"eV_against_the_top_on_the_structures_mesh": 0.0, "parting_Al1–C2_Å": 2.79, "bonded": "Al to 3 Pt; C to 1 Pt"}, "after": {"eV_against_the_top_on_the_structures_mesh": -0.31, "parting_Al1–C2_Å": 3.53, "bonded": "Al to 3 Pt; C to 1 Pt"}}, "at_the_top": {"bonds_to_the_slab_Å": {"Al1–Pt(s)": [2.4, 2.4, 2.8], "C2–Pt(s)": [2.09]}, "own_bonds_Å": {"C2–H3": 1.1, "C2–H4": 1.1, "C2–H5": 1.1, "Al1–C6": 1.95, "C6–H7": 1.1, "C6–H8": 1.1, "C6–H9": 1.1}, "bader_charge_e": 1.37, "bader_charges_e": {"Al1": 2.1, "C2": -0.14, "H3": 0.04, "H4": 0.01, "H5": 0.01, "C6": -0.73, "H7": 0.02, "H8": 0.02, "H9": 0.03}, "work_function_eV": {"clean": 5.95, "with_it": 5.28}, "d_band_centre_of_the_bonded_atoms_when_clean_eV": -2.18, "largest_move_of_a_slab_atom_Å": 0.32, "wavenumbers_cm-1": "53i 72 89 92 102 167 180 221 272 481 645 648 667 756 777 1167 1191 1379 1392 1393 1417 2919 2941 3002 3016 3025 3028", "structure_Å": "Al1 0.00 0.00 1.91; C2 -1.64 2.21 2.36; H3 -2.29 3.09 2.45; H4 -0.67 2.45 2.84; H5 -2.14 1.36 2.85; C6 0.20 -0.26 3.83; H7 0.66 0.61 4.31; H8 -0.76 -0.46 4.31; H9 0.86 -1.13 3.99; Pt(s) -1.11 -1.01 0.04; Pt(s) -1.37 1.84 0.32; Pt(s) 1.28 0.77 0.04"}}, "notes": ["Al(CH3)2* has no energy, as it relaxed to Al(CH3)* + CH3*."], "run_times": ["a search for a fragment's poses with the learned potential PET-MAD (85 atoms): 713 s on 16 vCPUs (AMD EPYC).", "a search for a step's saddles with the learned potential PET-MAD (85 atoms): 1,182 s on 16 vCPUs (Intel Xeon).", "rev-vdW-DF2 search for a saddle and its ends in our DFT code, with the learned potential PET-MAD choosing the steps (85 atoms): 541 s on 16 vCPUs (Intel Xeon).", "rev-vdW-DF2 relaxation of a slab in our DFT code (76 atoms): 85 s on 16 vCPUs (Intel Xeon).", "rev-vdW-DF2 single point on a slab in our DFT code, with a search for lower electronic states, 3 runs (76 to 85 atoms): 26 to 571 s each on 16 vCPUs (AMD EPYC).", "r²SCAN+rVV10 single point on a slab in our DFT code, with a search for lower electronic states, 2 runs (76 to 85 atoms): 201 to 322 s each on 16 vCPUs (AMD EPYC).", "optB88-vdW single point on a slab in our DFT code, with a search for lower electronic states, 2 runs (76 to 85 atoms): 106 to 285 s each on 16 vCPUs (AMD EPYC, Intel Xeon).", "RPBE single point on a slab in our DFT code, with a search for lower electronic states, 2 runs (76 to 85 atoms): 88 to 195 s each on 16 vCPUs (Intel Xeon).", "searches for saddles and their ends with a learned potential, and not DFT (85 atoms): 17 s on one shared H100.", "rev-vdW-DF2 force constants of an adsorbate by finite differences in our DFT code, 2 runs (85 atoms): 594 to 888 s each on 16 vCPUs (AMD EPYC, Intel Xeon)."]}